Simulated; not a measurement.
{"formula": "Y3CuGeSe7", "space_group": "P6_3", "property": "point defect", "of": {"defect": "F on Se's site", "site": ["Se", "6c", 0.1064, 0.2615, 0.4491]}, "method": {"name": "r²SCAN supercell at one k-point, searched from several starting structures in PBEsol, corrected for its size, and set against HSE06's band edges", "program": "VASP 6.6.1, with our DFT code for the band edges and the permittivity, and pydefect 0.10.1 for the correction"}, "notes": ["F₂ is taken as no richer than at 1000 K and 1 bar, and all else is at 0 K.", "Only the nearest neighbours are listed, so longer bonds may be left out.", "The remaining notes are on the crystal's structure and ground state.", "r²SCAN puts Cu's and Ag's filled d levels too high, so such a compound's gap is typically 0.6 to 1.1 eV too narrow, and can close."], "caution": "Some of these results are doubtful; see the notes after them.", "structure": {"cell": {"a": 10.267, "c": 6.18}, "sites": [["Y", "6c", 0.1406, 0.3573, 0], ["Cu", "2a", 0, 0, 0.4282], ["Ge", "2b", "1/3", "2/3", 0.5832], ["Se", "2b", "1/3", "2/3", 0.2038], ["Se", "6c", 0.0938, 0.5724, 0.7456], ["Se", "6c", 0.1064, 0.2615, 0.4491]], "relaxed_in": "r²SCAN", "starting_structure": "a calculated one from the Materials Project"}, "values": {"host_band_gap_eV": 2.06, "stable_charges": null, "transition_levels": [{"charges": "+1/0", "above_valence_band_eV": null, "below_conduction_band_eV": null}], "formation_energy_with_fermi_level_at_valence_band_top_eV": {"+1": 0.55, "0": null}, "formation_energy_with_fermi_level_in_mid_gap_eV": 1.58, "growth_for_these_energies": {"favours_the_defect": "most", "chemical_potentials_from_elements_at_0_K_eV": {"F": -4.39, "Se": -0.48}, "in_equilibrium_with": ["the phases into which the crystal would decompose, in its place", "elemental Ge", "solid GeSe₂ from the Materials Project", "solid Y₂Se₃ from the Materials Project", "solid YF₃ from the Materials Project"]}, "unpaired_electrons": {"+1": 0, "0": 1}}, "ground_state": {"method": "r²SCAN", "program": "our DFT code", "energy_above_hull_meV_per_atom": 9, "magnetic_order": "none"}, "notes_on_the_results": {"notes": ["Charges from +1 to −1 were calculated, in a supercell of 48 atoms whose images lie 10.3 Å apart. There, at one mean-value k-point, away from Γ, VASP relaxed 13 defect structures with PBEsol, and then, with r²SCAN, the best at each charge that the defect held. A relaxation stops, often at its first step in the second functional, once it is predicted to gain under 4 meV more in the first or 8 meV in the second, and that gain is counted. One that runs out of steps may have up to 50 meV left. The size correction (after Kumagai and Oba) uses a static permittivity of 16.2 to 16.9 by axis. Of three sites it is on the one that is lowest at a charge of +1, by 0.31 and 0.64 eV in PBEsol. Its other charges were started only there, and on another site its levels may differ.", "Aligned by the mean electrostatic potential, HSE06's valence-band top lies 0.40 eV below r²SCAN's, and its conduction-band bottom 0.17 eV above r²SCAN's, whose gap is 1.49 eV with the supercell's settings. Unless it is said below, a deep level stays put while those edges move, so its depth changes by that edge's shift.", "At a charge of +1, it has 2 Y at 2.21 Å, where Se had 1 Cu at 2.34 Å and 3 Y at 2.85 to 2.92 Å (of which 1 Y is now 4.05 Å away and 1 Cu is now 3.55 Å away), and lies 1.0 Å off the site, and one Cu atom has moved 1.4 Å away from the defect's site. At a charge of −1, it has 2 Y at 2.20 Å, where Se had 1 Cu at 2.34 Å and 3 Y at 2.85 to 2.92 Å (of which 1 Y is now 4.15 Å away and 1 Cu is now 3.57 Å away), and lies 1.1 Å off the site, and one Cu atom has moved 1.4 Å away from the defect's site.", "These energies put the crystal 9 meV per atom above its competing phases of other formulas, which is within the functional's error, so it is taken as level with them, which narrows the chemical potentials' range or fixes them.", "The following capture's numbers are only for information, and aren't settled, since the energy of one of its two charges isn't. At a charge of −1 the defect can capture a hole from the valence-band top, which frees 1.48 eV. The atoms then move, by 4.0 amu^½ Å in mass-weighted distance, and give 0.33 eV to phonons, so the emission peaks at 1.14 eV. Of that relaxation, 0.06 eV is the correction for the cell's size, mostly for the ions' polarisation beyond it. The motion and its forces are only those within the cell. By the forces that set off that motion, the phonons' mean energy is 19 meV, and so the Huang–Rhys factor is 17. That makes the band 0.19 eV wide at half its height in the cold, and 0.32 eV at 300 K. The two states' parabolas cross 0.99 eV up, which is the classical barrier to capture without light. Any error in HSE06's gap passes into these energies. This capture is at the level (0/−1), 1.48 eV above the valence-band top and 0.59 eV below the conduction-band bottom. That isn't among the levels above, since the state at a charge of 0 misses being stable by 0.23 eV where it comes nearest. In that state, with one unpaired electron and 57% of the atoms' spin on one Ge and three Se, it has 2 Y at 2.22 Å, where Se had 1 Cu at 2.34 Å and 3 Y at 2.85 to 2.92 Å (of which 1 Y is now 4.03 Å away and 1 Cu is now 3.51 Å away), and lies 1.0 Å off the site, and one Cu atom has moved 1.3 Å away from the defect's site.", "The charge 0 misses being stable by 0.23 eV. But its electron is taken to move with the conduction-band bottom from r²SCAN to HSE06, which adds 0.17 eV, while those at −1 aren't, in much the same structure. So it may be stable, and its energy and levels aren't settled. Whether a charge more negative than 0 is stable isn't known, since that turns on an energy that this method can't give.", "These numbers aren't settled, and are only for information. The charges that came out stable are +1 and −1. With the Fermi level at the valence-band top, the formation energy came out at 2.48 eV at a charge of 0 and 3.96 eV at −1. Counted from the valence-band top, the runs put the level (+1/−1) at 1.71 eV."], "on_the_method": {"known_error": "Twenty donors' levels were 0.15 eV from measured ones on average, but the seven deeper than 0.1 eV were 0.4 off and the worst 1.4; formation energies were 0.5 eV off for Schottky and Frenkel pairs, nearly all in halides, and a like calculation of neutral oxygen vacancies was 0.8 eV off."}}, "run_times": {"this_property": ["Our DFT code, r²SCAN single point (24 atoms, 36 k-points): 33 s on 4 vCPUs (AMD EPYC).", "Our DFT code, HSE06 single point with band energies (24 atoms, 45 k-points, bands at 2 k-points): 3.8 min on 32 vCPUs (AMD EPYC).", "Our DFT code, r²SCAN single point with band energies (24 atoms, 45 k-points, bands at 4 k-points): 33 s on 4 vCPUs (AMD EPYC).", "Our DFT code, r²SCAN DFPT Γ-point phonons, permittivity and Born charges with their ground state (24 atoms, 45 k-points, further k-points of its own for the field's response): 3.3 min on 16 vCPUs (AMD EPYC).", "pydefect, finite-size charge corrections, 14 runs: 2 s each on 4 vCPUs (Intel Xeon), summing to 28 s.", "Its runs, timed or not, include those on the perfect crystal, and any on an element, but not those behind its hull of competing phases."]}}